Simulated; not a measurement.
{"formula": "Cu2MgSiTeSe3", "space_group": "Cm", "property": "spin–orbit splittings at the band edges", "method": {"name": "r²SCAN with spin–orbit coupling", "program": "dft", "known_error": "In our tests on 11 semiconductors with no atom heavier than tellurium, r²SCAN's split-off energies were typically 5% under the measured ones (in Carrier and Wei, arXiv:cond-mat/0403409), while its gaps are usually too narrow, and its spin splittings have had only one test against measurement (Sakano et al., arXiv:1205.3005)."}, "notes": ["The bands, and so the gap, were made self-consistent with spin–orbit coupling, with no atom moved.", "The remaining notes are on the crystal's structure and ground state.", "r²SCAN puts Cu's and Ag's filled d levels too high, so such a compound's gap is typically 0.6 to 1.1 eV too narrow, and can close."], "values": {"r²SCAN_gap_without_the_coupling_eV": 1.12, "r²SCAN_gap_with_the_coupling_eV": 1.08, "valence_top_at": "Γ", "conduction_bottom_at": "Γ", "valence_split_off_energy_eV": 0.2, "valence_spin_splitting_meV": 0, "valence_spin_splitting_coefficient_α_eV_Å": 0.14, "conduction_spin_splitting_meV": 0, "conduction_spin_splitting_coefficient_α_eV_Å": 0.2}, "structure": {"cell": {"a": 8.221, "b": 8.182, "c": 6.846, "beta": 125.95}, "sites": [["Cu", "4b", 0, 0.2374, 0], ["Mg", "2a", 0.4959, 0, 0.4671], ["Si", "2a", 0.9797, 0, 0.4823], ["Te", "2a", 0.3571, 0, 0.7535], ["Se", "2a", 0.885, 0, 0.7397], ["Se", "4b", 0.3611, 0.2746, 0.2292]], "relaxed_in": "r²SCAN", "starting_structure": "a calculated one from the Open Quantum Materials Database"}, "ground_state": {"method": "r²SCAN", "program": "dft", "energy_above_hull_meV_per_atom": 49, "magnetic_order": "none"}, "notes_on_the_results": {"notes": ["Without the coupling, the valence edge at Γ has three levels within 207 meV. With it, the second pair of levels there lies 117 meV lower than the first, and the third 306 meV lower. That fits one threefold level which the crystal field has split, with a split-off energy of 197 meV, though the levels' orbitals weren't examined.", "Without the coupling, the conduction edge isn't a threefold level that lies clear of the other bands, so it gets no split-off energy.", "Spins at the valence edge: the band's two branches lie within 1 meV of each other. Near Γ they part by 2αk, with a linear coefficient α of 0.14 eV Å along [0 1 0], 0.09 along [3 0 −2], and next to nothing at right angles to both. The spins mix Rashba's pattern with Dresselhaus's. Their component along any one axis makes up at most 75% of their squared length, with each direction of k weighted by its splitting squared. By the same measure, Rashba's pattern makes up 24%. But the spin–orbit field that splits the branches keeps less to one axis than the spins do, since they follow it more fully along some axes than along others. The field's share, which is the largest α² over the sum of α² along α's three principal axes, is 71%, and counts as the overall share.", "Spins at the conduction edge: the band's two branches lie within 1 meV of each other. Near Γ they part by 2αk, with a linear coefficient α of 0.20 eV Å roughly along [1 0 −3], 0.12 along [0 1 0], and next to nothing at right angles to both. The spins circle round the point at right angles to k, in Rashba's pattern. Their component along any one axis makes up at most 72% of their squared length, with each direction of k weighted by its splitting squared. By the same measure, Rashba's pattern makes up 93%."]}, "run_times": {"this_property": ["r²SCAN+SOC single point with band energies (8 atoms, 60 k-points, with a search for the band edges over many further k-points): 30 s on 16 vCPUs (AMD EPYC)."]}}